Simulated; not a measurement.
{"formula": "Sc(TeO3)F", "space_group": "Pnna", "property": "point defect", "of": {"defect": "Sc on Te's site"}, "method": {"name": "r²SCAN supercell at one k-point, searched from several starting structures in PBEsol, relaxed in VASP, given its energies by single points in our DFT code, corrected for its size, and set against HSE06's band edges", "program": "VASP 6.6.1 for the supercells' structures, with our DFT code for their energies, our DFT code for the band edges and the permittivity, and pydefect 0.10.1 for the correction", "known_error": "This sort of defect wasn't checked systematically, but donors' levels deeper than 0.1 eV were 0.4 eV from measured ones on average, and anion vacancies' 0.6 eV, and localised holes were up to 0.8 eV too deep; formation energies were 0.5 eV off for Schottky and Frenkel pairs, nearly all in halides, and a like calculation of neutral oxygen vacancies was 0.8 eV off. All those tests but the oxygen vacancies' had VASP's energies for the supercells, and not our DFT code's. The cells weren't relaxed again in our DFT code, which would usually change the energies only slightly."}, "notes": ["Charges from +1 to −1 were calculated, in a supercell of 192 atoms whose images lie 11.6 Å apart. There, at one mean-value k-point, away from Γ, VASP relaxed nine defect structures with PBEsol, and then, with r²SCAN, the best at each charge that the defect held. A relaxation stops, often at its first step in the second functional, once it is predicted to gain under 4 meV more in the first or 8 meV in the second, and that gain is counted. One that runs out of steps may have up to 50 meV left. The size correction (after Kumagai and Oba) uses a static permittivity taken as 11.1 to 14.3 by axis. In our DFT code's perturbation theory with r²SCAN a polar vibration is too near zero in frequency to fix the permittivity, and that vibration is taken as real and very soft.", "Where Sc has a partly filled d or f shell, its levels are less sure, since r²SCAN misplaces such a shell.", "The remaining notes are on the crystal's structure and ground state.", "The gap in r²SCAN is typically 20 to 30% too narrow, by our tests."], "caution": "Some of these results are doubtful; see the notes after them.", "structure": {"cell": {"a": 5.796, "b": 22.125, "c": 5.538}, "sites": [["Sc", "4c", 0.25, 0, 0.1776], ["Sc", "4d", 0.072, 0.25, 0.25], ["Te", "8e", 0.2067, 0.6076, 0.8046], ["O", "8e", 0.0455, 0.1606, 0.3508], ["O", "8e", 0.0561, 0.5505, 0.5948], ["O", "8e", 0.1367, 0.5608, 0.0749], ["F", "8e", 0.1849, 0.7315, 0.5019]], "relaxed_in": "r²SCAN", "starting_structure": "a measured one from the Crystallography Open Database"}, "values": {"host_band_gap_eV": 4.59, "stable_charges": [1, 0, -1], "transition_levels": [{"charges": "+1/0", "above_valence_band_eV": null, "below_conduction_band_eV": null}, {"charges": "0/-1", "above_valence_band_eV": 1.53, "below_conduction_band_eV": 3.06, "kind": "hole localised at the defect"}], "formation_energy_with_fermi_level_at_valence_band_top_eV": {"+1": null, "0": 2.34, "-1": 3.87}, "formation_energy_with_fermi_level_in_mid_gap_eV": 1.58, "growth_for_these_energies": {"favours_the_defect": "most", "chemical_potentials_from_elements_at_0_K_eV": {"Sc": -7.61, "Te": -0.49}, "in_equilibrium_with": ["solid ScOF from the Materials Project", "solid Sc₂TeO₆ from the Materials Project"]}, "opposite_growth": {"chemical_potentials_from_elements_at_0_K_eV": {"Sc": -7.7, "Te": 0.0}, "in_equilibrium_with": ["elemental Te", "solid ScF₃ from the Materials Project", "solid TeO₂ from the Materials Project"], "adds_to_formation_energy_eV": 0.58}, "unpaired_electrons": {"+1": null, "0": 1, "-1": 0}}, "ground_state": {"method": "r²SCAN", "program": "our DFT code", "energy_above_hull_meV_per_atom": 0, "magnetic_order": "none"}, "notes_on_the_results": {"notes": ["Aligned by the mean electrostatic potential, HSE06's valence-band top lies 0.50 eV below r²SCAN's, and its conduction-band bottom 0.38 eV above r²SCAN's, whose gap is 3.72 eV with the supercell's settings. These values leave out spin–orbit coupling, which narrows the ground state's gap by 0.02 eV. Unless it is said below, a deep level stays put while those edges move, so its depth changes by that edge's shift.", "The formation energies and levels are from single points in our DFT code with r²SCAN, at the same k-point, on the structures that VASP relaxed: the perfect cell's and the defect's at charges of +1, 0 and −1, and also as the trapped hole distorts it. The elements' energies are our DFT code's too, as the chemical potentials are. The structures, the spins, the orbitals that decide which states count and the relaxation that follows a capture are VASP's. So are r²SCAN's own gap and band edges above, and the energy by which the perfect crystal traps a carrier, which therefore compares only roughly with the energies here.", "The level (+1/0) isn't settled, since if the localised hole comes out too deep, it comes out too near the valence band. At the level (0/−1) the hole is localised on and around one Te (one with 5 O neighbours). Its energy is taken from the orbital that it empties, in the distorted cell with that orbital filled, since r²SCAN would spread it out, and moves with the valence-band top from r²SCAN to HSE06. In our tests holes that spread this far over their neighbours came out 0.2 to 0.3 eV too deep in a cell of the usual size.", "At a charge of −1, it has 3 O at 1.92 to 2.01 Å, where Te had 3 O at 1.86 to 1.93 Å, and lies 0.3 Å off the site. At a charge of +1, it has 5 O at 1.95 to 2.33 Å, where Te had 3 O at 1.86 to 1.93 Å. At a charge of 0 the defect has the localised hole. 29% of its orbital is on one Te, with 50% in all on four O nearby. The Te's 5 bonds to O, of 1.87 to 2.39 Å, shorten by between 0.02 and 0.26 Å.", "The following capture's numbers are only for information, and aren't settled, since the carrier is loosely trapped, and in GaN such a one's emission came out 0.8 eV too low. At a charge of 0 the defect can capture an electron from the conduction-band bottom, which frees 3.06 eV. The atoms then move, by 3.2 amu^½ Å in mass-weighted distance, and give 1.22 eV to phonons, so the emission peaks at 1.84 eV. Of that relaxation, 0.22 eV is the correction for the cell's size, mostly for the ions' polarisation beyond it. The motion and its forces are only those within the cell. By the forces that set off that motion, the phonons' mean energy is 69 meV, and so the Huang–Rhys factor is 18. That makes the band 0.68 eV wide at half its height in the cold, and 0.73 eV at 300 K. The two states' parabolas cross 0.70 eV up, which is the classical barrier to capture without light. Any error in HSE06's gap passes into these energies.", "By this method a hole also traps itself in the perfect crystal, by 0.59 eV, so no more than the rest of its depth binds it to the defect.", "F₂ and O₂ are taken as no richer than at 1000 K and 1 bar, and all else is at 0 K. With the Fermi level less than 0.72 eV below the conduction-band bottom its energy is below zero, so it would form until it had pushed the Fermi level back.", "The charge 0 is stable by only 0.18 eV, which is within this method's error, so it may not be stable at all. This Sc has no valence electron left to give once the defect's charge is −1, so at +1 the further holes are on the host's atoms. Only the nearest neighbours are listed, so longer bonds may be left out. HSE06 often makes so wide a gap too narrow, by a few tenths of an eV or, in the widest, by over 2 eV, so levels may lie further from one edge or both than is given, and one just inside the true gap may be missed. The edges' error also passes into the formation energies of charged states, and of those with a shallow or localised carrier.", "With two or more holes, this defect may have a lower structure than the search found, since two O atoms can then bond, and not every pair was tried. So the values that this is likeliest to change aren't given, and the others are for the structures that were found."]}, "run_times": {"this_property": ["Our DFT code, r²SCAN single point (48 atoms, 18 k-points): 24 s on 4 vCPUs (Intel Xeon).", "Our DFT code, HSE06 single point with band energies (48 atoms, 12 k-points, bands at 1 k-point): 3.4 min on 32 vCPUs (Intel Xeon).", "Our DFT code, r²SCAN single point with band energies (48 atoms, 30 k-points, bands at 4 k-points): 24 s on 16 vCPUs (Intel Xeon).", "Our DFT code, r²SCAN DFPT Γ-point phonons, permittivity and Born charges with their ground state (48 atoms, 18 k-points, further k-points of its own for the field's response): 3.6 min on 16 vCPUs (AMD EPYC).", "pydefect, finite-size charge corrections, 16 runs: 2 to 10 s each on 4 vCPUs, summing to 60 s.", "Our DFT code, r²SCAN single point, 4 runs (192 atoms, 1 k-point): from 4.8 min to 8.6 min (both of those: charged cell) on 4 vCPUs (Intel Xeon), summing to 24 min.", "Our DFT code, r²SCAN single point (192 atoms, 1 k-point, spin-polarised): 2.2 min on 16 vCPUs (Intel Xeon).", "Our DFT code, r²SCAN single point with band energies (48 atoms, 30 k-points, bands at 14 k-points): 74 s on 4 vCPUs (Intel Xeon).", "Its runs, timed or not, include those on the perfect crystal, and any on an element, but not those behind its hull of competing phases."]}}